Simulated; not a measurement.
{"formula": "Sc5TiIn2", "space_group": "Amm2", "property": "magnetic moments under pressure", "method": {"name": "r²SCAN, from cells of slightly less and more volume with the shape and atoms relaxed, at 0 K", "program": "dft", "known_error": "In our tests of r²SCAN on three strongly magnetic metals, the net moment's fall with pressure was within 12% of the measured one in two of them, but three times too small in YFe₂, and in 29 crystals whose d ln m/d ln V was 1 or more, another meta-GGA found no magnetic order in half, and typically differed by a factor of two in the rest."}, "notes": ["The remaining notes are on the crystal's structure and ground state.", "r²SCAN can give a metal moments that are too large, or that the real one lacks, and can choose the wrong order."], "structure": {"cell": {"a": 5.129, "b": 6.414, "c": 10.872}, "sites": [["Sc", "2a", 0, 0, 0], ["Sc", "4d", 0, 0.2507, 0.2546], ["Sc", "4e", 0.5, 0.2444, 0.5777], ["Ti", "2b", 0.5, 0, 0.3263], ["In", "2a", 0, 0, 0.5001], ["In", "2b", 0.5, 0, 0.8315]], "relaxed_in": "r²SCAN", "starting_structure": "a calculated one from the Open Quantum Materials Database"}, "values": {"log_moment_slope_with_log_volume": 0.13, "hydrostatic_bulk_modulus_GPa": 71.4}, "ground_state": {"method": "r²SCAN", "program": "dft", "energy_above_hull_meV_per_atom": 17, "magnetic_order": "ferromagnetic"}, "notes_on_the_results": {"notes": ["With 2% less and more volume (steps of 0.02 in ln V), and the shape and atoms relaxed, in the same magnetic order, the pressure changes by +1.48 and −1.37 GPa, which is a bulk modulus of 71.4 GPa. Each 1% of volume changes a by 0.31%, b by 0.38% and c by 0.31%.", "The integral of the spin density's size, which is 0.66 μB per atom, changes by −0.25% when squeezed and by +0.25% when stretched, so d ln m/d ln V is 0.13. The net moment changes by +0.001 and −0.001 μB per formula unit."]}, "run_times": {"this_property": ["r²SCAN relaxation in a fixed cell, 6 runs (8 atoms, 504 k-points, spin-polarised): from 25 s (2 steps) to 53 s (4 steps) on 16 vCPUs (AMD EPYC), summing to 4.2 min."]}}